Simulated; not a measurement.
{"formula": "KCoNpN3", "space_group": "P-1", "property": "magnetic ground state among collinear orders", "method": {"name": "r²SCAN", "program": "dft", "known_error": "On compounds of Ce, Yb and the actinides in our tests, it told rightly whether a magnet has a net moment or is an antiferromagnet in 29 of 41, and gave moments to 30 of 43 that have no magnetic order."}, "notes": ["The moments are spins alone, and a site's is that within a sphere whose radius is about 0.4 of its atom's shortest bond.", "A label such as N3 counts that element's sites, in the structure's order.", "The values with spin–orbit coupling rest on a further run, with no atom moved and the spins started along c. All the others leave it out. A small change in an actinide's spin doesn't show that the coupling matters little.", "One of its competing phases is an azide, and r²SCAN makes azides too stable beside N₂. So an azide can seem stable though the real one would release energy by giving off N₂.", "A partly filled 5f shell has several states in r²SCAN, and a calculation can end in one that is up to 0.1 eV per atom above the lowest, with another gap and another ranking of the magnetic orders. An order of the 5f electrons can distort a crystal far more here than it really does: in our tests it strained a cubic one by 3.5%.", "The moments on neptunium are the spins alone, without the orbital moment, which opposes the spin and is usually as large or larger. The real moments on neptunium, and their order, may be quite different, or they may vanish.", "The fillings of the 5f orbitals in these states weren't compared, so some of the difference between them may not be a coupling of the spins.", "r²SCAN puts the filled 5f levels of neptunium too high and the empty ones too low, so the real gap may be much wider than r²SCAN's.", "r²SCAN puts the magnetic metals Cr, Fe and Co too low in energy beside many of their compounds, so this crystal's energy above the hull may be too high."], "caution": "Some of these results are doubtful; see the notes after them.", "values": {"magnetic_order": "antiferromagnetic", "kind_of_order_is_decided_in_this_method": true, "net_moment_μB_per_formula_unit": 0.0, "site_moments_μB": {"Co": [1.25, -1.25], "Np": [1.5, -1.5], "N3": [0.04, -0.04], "N2": [0.03, -0.03]}, "with_spin_orbit": {"sizes_of_spin_moments_μB": {"Co": 1.24, "Np": 1.33}}, "without_it_on_the_same_k_points": {"sizes_of_spin_moments_μB": {"Co": 1.24, "Np": 1.5}}, "list_of_orders": [{"order": "spins opposed in half of the Co–Co pairs at 2.37 Å, all at 3.47 Å, none of the Co–Np pairs at 3.98 Å, none at 5.41 Å and none at 6.04 Å", "energy_meV_per_magnetic_atom": -18.1}, {"order": "the ground state's order (spins opposed in half of the Co–Co pairs at 2.37 Å, all at 3.47 Å, none of the Co–Np pairs at 3.98 Å, none at 5.41 Å and all at 6.04 Å)", "energy_meV_per_magnetic_atom": -17.2}, {"order": "spins opposed in half of the Co–Co pairs at 2.37 Å, all at 3.47 Å, none of the Co–Np pairs at 3.98 Å, all at 5.41 Å and all at 6.04 Å", "energy_meV_per_magnetic_atom": -17.0}, {"order": "parallel spins (0.9 μB on Co)", "energy_meV_per_magnetic_atom": 0}, {"order": "spins opposed in half of the Co–Co pairs at 2.37 Å, all at 3.47 Å, all of the Co–Np pairs at 3.98 Å, none at 5.41 Å and none at 6.04 Å", "energy_meV_per_magnetic_atom": 52}, {"order": "Co opposed to Np (spins opposed in none of the Co–Co pairs at 2.37 Å, none at 3.47 Å, all of the Co–Np pairs at 3.98 Å, all at 5.41 Å and all at 6.04 Å)", "energy_meV_per_magnetic_atom": 58}]}, "structure": {"cell": {"a": 3.457, "b": 7.607, "c": 7.993, "alpha": 75.17, "beta": 89.35, "gamma": 87.03}, "sites": [["K", "2i", 0.2345, 0.1938, 0.2771], ["Co", "2i", 0.2417, 0.073, 0.9044], ["Np", "2i", 0.2675, 0.6642, 0.3408], ["N", "2i", 0.1962, 0.1615, 0.6572], ["N", "2i", 0.269, 0.8455, 0.0554], ["N", "2i", 0.2862, 0.5212, 0.6388]], "relaxed_in": "r²SCAN", "starting_structure": "a calculated one from the Alexandria database"}, "ground_state": {"method": "r²SCAN", "program": "dft", "energy_above_hull_meV_per_atom": 81}, "notes_on_the_results": {"notes": ["By their coarse meshes of k-points, the list's energies can be several meV off.", "The crystal's relaxation began in space group P2_1/m with 12 atoms in the primitive cell, and didn't keep that symmetry.", "Spins are parallel out to 2.37 Å, and opposed in all of the Co–Co pairs at 2.40 Å and in none of the Co–Np pairs at 2.94 Å. The spins form (111) layers 1.6 Å apart, two up and two down. The pairs that N bridges at over 140° are Co–N–Np at 4.03 Å (149°), all parallel.", "This is the lowest state found from 31 collinear starts. The list's distances and energies, per Co or Np atom, are from rougher runs with fewer k-points, on the structure relaxed from parallel spins. With the two compared states relaxed and with the full k-points, this state lies 41 meV per Co or Np atom below parallel spins. The order that is lowest in the list ends 0.1 meV per Co or Np atom above this one. The list leaves out further states, from −17.0 up.", "This order ends lower than in the list, after a relaxation that strains the crystal by up to 2.9% and shifts atoms by up to 0.19 Å."]}}